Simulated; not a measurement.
{"film": "amorphous In–Mg oxide (In:Mg = 5:1)", "defect": "an oxygen vacancy", "series": "Oxygen vacancies in amorphous In–Mg oxide (In:Mg = 5:1), from site to site", "method": "Plane-wave PAW DFT in our DFT code, at the one k-point (¼, ¼, ¼) and at the film's own fixed lattice. r²SCAN found the structures, with the middle of a smooth cutoff at 330 eV in the searches and then at 540 eV. HSE06, DD-PBE0 and HISS are single points at those structures, at 510 eV. DD-PBE0 has 1/ε∞ = 0.254 of exact exchange, by the film's calculated ε∞, and HISS is a double range-separated hybrid. An even number of electrons was relaxed without spin, and then tested for a lower magnetic state in r²SCAN, but in the hybrids only at saddles with a narrow gap. \"HSE06, relaxed\" is no single point, but has each structure converged again in HSE06. At each charge DFT relaxed starting structures about the site, and for a full shell that stayed there a learned potential proposed more. The lowest form at the site was taken, which needn't be the lowest in the cell. Where hops were searched, it then settled, step by step, into any lower minimum that it reaches with its electrons kept, either over less than 0.2 eV or, if that minimum is no hop away, by a way no higher than its lowest hop. Values are for the settled form unless they say otherwise. A vacancy lies at that O site of the perfect film which is left over when all O are matched to those by the least movement, so it can move while trapped electrons stay on some of the same metals. An ionised one often settles at another site, and its main level then includes that move. Annealing, which wasn't done, would let an ionised one find lower sites and the glass close up further about it, and so raise its levels. Where no other start held two electrons, some moved metals or an O by 1 to 3 Å to make room for them, and how fast such a form arises is unknown. A formation energy has the Fermi level at the conduction edge, counts O from ½O₂ and H from ½H₂ at rest, and has Kumagai and Oba's correction for a charge's images. A level (q/q′) is the Fermi level at which those charges tie. Levels are counted from the same method's conduction edge in the perfect cell, with its atoms at rest, so a negative one is in the gap and a positive one in the band. That edge is at Γ, from a 2×2×2 mesh. Electrons that spread over more than a quarter of the atoms are the band's, and give no value. Atoms' shares and charges, lengths and harmonic wavenumbers are r²SCAN's. A free energy adds the ideal gas and three modes for each atom that comes or goes, and no other change in the film's vibrations or edges. To see whether the glass itself had relaxed, each full shell's form was undone, with any missing O put back in the best of up to 25 holes. A form one hop away wasn't, and may include such a gain. It's the end of one of the lowest few hops, and others may end lower. A metal counts as bonded to O and to H within 2.65 and 2.45 Å for In and 2.65 and 2.45 Å for Mg. A bond to O is broken or made if it passes that by 0.15 Å on both sides. Coordinates are in Å from the O, the vacant site, the H or the middle of two H.", "film's_making": "The film is modelled by 6 cubic and periodic cells of 145 atoms, with no surface and no hydrogen of their own. They're fully oxidised (In at +3, Mg at +2), so no cation dopes them, and they have no carriers. A learned potential cooled each from a melt, at 30 K/ps from 1,900 to 700 K, at no pressure. Its cations began mixed at random, and cells so small can't show whether they would separate. 2 more of this film's cells were dropped for beginning to crystallise. r²SCAN relaxed the cells to zero pressure, though a cube keeps a shear stress, mostly of 1 to 2 GPa, and aged them: it put a vacancy (neutral, and +2) or a proton at each O, or a hydride beside each metal atom, relaxed, undid that and relaxed again, and kept forms that were over 0.04 eV lower with no O–O or metal–metal bond. A wider search can still find lower ones. A sputtered or ALD film isn't made so, and its structure may differ.", "known_errors": "A random sample of defects was repeated, across some tens of amorphous oxides of In or Sn with various other cations. At the same structures, 34 r²SCAN levels differed in VASP by 0.03 eV, and 70 formation energies by 0.05 (root mean squares; 2 and 4% of the gap). From each method's conduction edge, 136 levels lay on average 0.53 eV higher in r²SCAN than in the RPA with G₀W₀'s edge, and 0.38 higher in HSE06 (20 and 14% of G₀W₀'s gap). DD-PBE0's and HISS's differed from the RPA's by 2 and 4% of it (root mean squares), though their gaps are 19 and 23% wider. None of those was a one-electron level, or that of a hydroxyl's own search. The following tests are of the same methods in amorphous In–Ga–Zn oxides, and not in this film. At 34 sites r²SCAN's search was repeated with twice the effort and another seed. Of their 60 forms, 49 kept their energy within 0.05 eV. Seven came out lower, by up to 0.4 eV (about 30% of r²SCAN's gap), and four higher, by up to 0.75. Forms in five compositions were relaxed again in cells eight times as large, in r²SCAN at the lower cutoff and with no new search. Some bare vacancies then gave their electrons to the band, and fell by 0.4 to 1.5 eV (30% of r²SCAN's gap or more), so the small cell can hold forms that a film wouldn't. They were all three neutral ones whose filled level lay within 0.3 eV of the conduction edge, three of 13 from there to 0.7, and seven of nine at +1 within 0.6, but none of 13 deeper forms. With electrons kept at the defect, 39 levels moved by 0.05 eV (root mean square; 4% of that gap), and 81 formation energies by 0.06, but 20 others, in which more than five atoms move over 0.5 Å, by 0.18 (15%). Where the ionised vacancy barely stays at its site, how far it settles depends on the search. ", "lab_check": "Nothing that this method gives for defects in this film has been checked against measurements. Against six measured amorphous oxides with Sn or Mg, HSE06's gaps were on average 31% too narrow, and HISS's and DD-PBE0's 12 and 15% off (root mean squares). What follows is of the same method in oxides of In, Ga and Zn alone. We found no measured thermodynamic level or formation energy of this defect in an amorphous film, so those and their trends with composition are unchecked. In crystalline ZnO, each method makes the vacancy deep, with no stable +1 charge, as is observed. Its filled level's depth there was 32% (1.0 eV) less than its absorption peak's energy in HSE06, which misses our bar of 0.8 eV, and 9 to 11% less in DD-PBE0 and HISS. With no bar set, 53 neutral vacancies' filled levels in amorphous InGaZnO₄ were compared with the mean optical depths of states in two sorts of transistor, which were put down to vacancies only by comparison with DFT. On average HSE06's were 17 and 31% too shallow, DD-PBE0's 36 and 13% too deep, and HISS's within 15%. HSE06's gap of amorphous InGaZnO₄ is 21% under measured ones, and DD-PBE0's and HISS's are 8 to 9% over.", "cell": {"atoms": "In50 Mg10 O85", "side_Å": 12.41, "film's_density_g/cm³": 6.47}, "site": "cell 1, site 95 (In3Mg), an O that was chosen at random, apart from its cell's others", "that_O_in_the_perfect_film": {"its_metals_(and_how_many_O_each_has)": "Mg at 2.09 Å (4 O), In at 2.11 Å (5 O), In at 2.16 Å (5 O), In at 2.37 Å (5 O)", "Bader_charge_e": -1.35, "electron's_potential_energy_over_the_mean_at_O_eV": -0.34, "atoms_within_3.5_Å_xyz": "O 0.00 0.00 0.00; Mg 0.09 -1.53 1.42; In 1.37 -0.59 -1.50; In -0.75 2.02 -0.18; In -1.91 -1.02 -0.96; O -0.31 -1.95 -1.90; O -2.10 0.98 -1.69; O -2.58 -1.39 0.94; O 1.74 -1.02 2.38; O -2.41 1.75 0.99; O 2.21 1.38 -2.05; O 0.94 3.25 0.04; O 0.38 -3.31 0.71"}, "cell's_gap_eV": {"r²SCAN": 1.15, "HSE06": 2.13, "DD-PBE0": 2.86, "HISS": 3.06, "HSE06, relaxed": 2.2}, "calculated_static_permittivity_in_the_correction": 14.6, "charges": [{"charge": "+2", "starting_structures": "26, of which 9 went to another place or bonding", "has_settled_at_another_O_site": {"its_metals_(and_how_many_O_each_has)": "In at 2.10 Å (5 O), In at 2.12 Å (6 O), In at 2.13 Å (5 O), In at 2.53 Å (6 O)", "Bader_charge_e": -1.27, "electron's_potential_energy_over_the_mean_at_O_eV": 0.11}, "from_the_chosen_site_Å": 4.03, "film's_change": {"furthest_move": "O by 2.81 Å", "move_over_0.5_Å": "2 O", "bonds_broken": "4 In–O", "bonds_made": "3 In–O and 1 Mg–O"}, "atoms_within_3.5_Å_xyz": "In -0.89 1.15 -1.70; In 2.21 0.79 -0.07; O 0.70 1.87 1.30; In -0.25 0.25 2.39; O -1.88 -0.86 1.50; O 1.01 1.96 -1.48; O -0.21 -2.63 -0.49; O -0.18 -0.58 -2.62; In -2.09 -1.62 -0.49; O 1.13 -1.19 2.29; O -2.75 0.33 -1.10; O 2.75 -1.31 -0.08; In 1.47 -2.78 0.95; O -1.61 2.93 -0.74", "formation_energy_eV": {"r²SCAN": 2.67, "HSE06": 2.78, "DD-PBE0": 3.44, "HISS": 3.91, "HSE06, relaxed": 2.84}, "of_which_the_images'_correction_in_r²SCAN_eV": 0.38, "a_lower_form_one_hop_away": {"hop": "the vacancy moves", "barrier_in_r²SCAN_eV": 0.41, "formation_energy_eV": {"r²SCAN": 2.42, "HSE06": 2.46, "DD-PBE0": 3.11, "HISS": 3.46, "HSE06, relaxed": 2.52}}, "formation_energy_at_the_chosen_site,_before_it_settles_eV": {"r²SCAN": 3.68, "HSE06": 3.7, "DD-PBE0": 4.36, "HISS": 4.74, "HSE06, relaxed": 3.74}}, {"charge": "+1", "starting_structures": "5", "trapped_electrons": {"of_the_highest_filled_level": "In with 4 O has 19% (and gains 0.32 e), In with 4 O has 16% (and gains 0.28 e)", "closest_of_those_metals": "In–In at 3.59 Å, against 3.61 in the perfect film"}, "film's_change": {"furthest_move": "O by 0.80 Å", "move_over_0.5_Å": "1 O", "bonds_broken": "1 In–O"}, "trapped_electrons'_Kohn–Sham_level_eV": {"r²SCAN": -0.5, "HSE06": -0.93, "DD-PBE0": -1.6, "HISS": -1.42, "HSE06, relaxed": -0.85}, "formation_energy_eV": {"r²SCAN": 3.76, "HSE06": 3.7, "DD-PBE0": 4.04, "HISS": 4.45, "HSE06, relaxed": 3.72}, "of_which_the_images'_correction_in_r²SCAN_eV": 0.07}, {"charge": "0", "starting_structures": "34", "trapped_electrons": {"of_the_highest_filled_level": "In with 3 O has 20% (and gains 0.72 e), In with 4 O has 11% (and gains 0.40 e)", "closest_of_those_metals": "In–In at 2.92 Å, against 3.61 in the perfect film"}, "film's_change": {"furthest_move": "O by 0.90 Å", "move_over_0.5_Å": "2 O, 1 Mg and 1 In", "bonds_broken": "2 In–O and 2 Mg–O", "bonds_made": "2 In–O and 2 Mg–O"}, "atoms_within_3.5_Å_xyz": "In -0.39 1.43 -0.06; In 1.37 -0.45 -1.43; O -1.80 -0.99 1.07; Mg -0.04 -1.78 1.57; O -0.31 -1.85 -1.76; In -2.08 -1.22 -0.93; O -2.09 0.85 -1.66; O 1.60 -0.92 2.30; O -2.12 2.00 0.84; O 0.97 3.22 0.00", "trapped_electrons'_Kohn–Sham_level_eV": {"r²SCAN": -0.98, "HSE06": -1.59, "DD-PBE0": -2.28, "HISS": -2.19, "HSE06, relaxed": -1.64}, "formation_energy_eV": {"r²SCAN": 3.3, "HSE06": 3.0, "DD-PBE0": 3.02, "HISS": 3.38, "HSE06, relaxed": 2.99}}], "level_(+2/0)_from_the_conduction_edge_eV": {"r²SCAN": 0.32, "HSE06": 0.11, "DD-PBE0": -0.21, "HISS": -0.27, "HSE06, relaxed": 0.08}, "that_level_with_the_lower_forms_one_hop_away_eV": {"r²SCAN": 0.44, "HSE06": 0.27, "DD-PBE0": -0.05, "HISS": -0.04, "HSE06, relaxed": 0.24}, "stable_charge_at_the_conduction_edge,_before_any_hop": {"r²SCAN": "+2", "HSE06": "+2", "DD-PBE0": "0", "HISS": "0", "HSE06, relaxed": "+2"}, "those_methods_agree_on_it": false, "levels_with_every_charge_at_the_chosen_site_eV": {"(+2/0)": {"r²SCAN": -0.19, "HSE06": -0.35, "DD-PBE0": -0.67, "HISS": -0.68, "HSE06, relaxed": -0.37}, "(+2/+1)": {"r²SCAN": 0.08, "HSE06": 0.0, "DD-PBE0": -0.32, "HISS": -0.28, "HSE06, relaxed": -0.01}, "(+1/0)": {"r²SCAN": -0.45, "HSE06": -0.7, "DD-PBE0": -1.02, "HISS": -1.07, "HSE06, relaxed": -0.73}}, "correlation_energy_U_there,_the_second_electron's_level_less_the_first's_eV": {"r²SCAN": -0.53, "HSE06": -0.7, "DD-PBE0": -0.71, "HISS": -0.79, "HSE06, relaxed": -0.72}, "repeats": [{"method": "r²SCAN in VASP 6.6.1, with its usual PAW potentials (In_d, Mg_pv, O and H), at 600 eV and at the same k-point and structures. Where a filled level lies within 0.5 eV of the conduction edge, the lower of a singlet and a triplet is taken. A charged cell's PBEsol start warns of BRMIX, as it begins from neutral atoms. The gases, the alignment, the gap and the edge are VASP's own, the last two from a run at Γ alone.", "cell's_gap_eV": 1.12, "formation_energy_by_charge_eV": {"+2": 2.74, "0": 3.36}, "level_(+2/0)_from_the_conduction_edge_eV": 0.31}], "notes": ["At charge +1, in r²SCAN, the highest filled level lies over the conduction edge or within 0.6 eV of it, so in a larger cell the band may take its electrons.", "At charge +1, the program warns of unconfirmed_state in HSE06, DD-PBE0, HISS and relaxed HSE06.", "At charge 0, the film doesn't go back once the defect is undone, but in r²SCAN stays 0.06 eV over where it began."], "note_on_the_runs": "A run of rough relaxations has up to four, with the time of all and the steps of the longest.", "run_times": ["rough r²SCAN relaxations of a search, in our DFT code, 31 runs (144 to 145 atoms): 96 to 2,749 s each on 4 vCPUs (AMD EPYC, Intel Xeon).", "relaxations with a learned potential, and not DFT, 2 runs (144 atoms): 7 to 8 s each on one shared H100.", "r²SCAN relaxation and single point, in our DFT code, 6 runs (144 to 145 atoms): 118 to 926 s each on 8 vCPUs (AMD EPYC, Intel Xeon).", "single points in HSE06, DD-PBE0, HISS, with the search for lower states, in our DFT code, 5 runs (144 to 145 atoms): 35 to 171 s each on one H100.", "HSE06 relaxation and single point, in our DFT code, 5 runs (144 to 145 atoms): 20 to 64 s each on one H100.", "the molecule O₂ in each method, in our DFT code (2 atoms): 59 s on one H200.", "r²SCAN force constants by finite differences, in our DFT code (145 atoms): 225 s on 8 vCPUs (Intel Xeon).", "single points in r²SCAN, HSE06, DD-PBE0, HISS, with the search for lower states, in our DFT code (145 atoms): 3,519 s on 32 vCPUs (Intel Xeon).", "single points in HSE06, with the search for lower states, in our DFT code (145 atoms): 489 s on 32 vCPUs (AMD EPYC)."]}